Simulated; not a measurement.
{"formula": "C3H11N11O3", "space_group": "P-1", "property": "electric field gradients and quadrupole couplings", "method": {"name": "r²SCAN+rVV10", "program": "dft", "known_error": "In our tests on 74 crystals, 83 quadrupole couplings of various elements lay typically 10% from the measured ones, and within 25% four times in five, though small ones can be far off."}, "notes": ["The gradients are for atoms at rest. Vzz is the tensor's principal value of largest size. A coupling is the size of eQVzz/h, for the isotope's tabulated quadrupole moment Q (Stone, IAEA, INDC(NDS)-0833, 2021). A site's number counts its element's sites in the structure's order.", "Our tests had no ²H, and no ¹⁴N in a molecule. Where water or a CH₃, NH₃ or NH₄ group turns, a measured coupling is an average, and can be far smaller.", "The remaining notes are on the crystal's structure and ground state.", "In a crystal of molecules, the gap in r²SCAN+rVV10 was typically 35 to 45% narrower than by G₀W₀ in our tests."], "caution": "Some of these results are doubtful; see the notes after them.", "values": {"sites": {"C1": {"Vzz_1e21_V_per_m2": 2.46, "asymmetry": 0.06}, "C2": {"Vzz_1e21_V_per_m2": 5.58, "asymmetry": 0.08}, "C3": {"Vzz_1e21_V_per_m2": -1.44, "asymmetry": 0.14}, "H1": {"Vzz_1e21_V_per_m2": 3.45, "asymmetry": 0.2, "isotope": "2H", "quadrupole_coupling_size_MHz": 0.238, "highest_NQR_line_MHz": 0.191}, "H2": {"Vzz_1e21_V_per_m2": 3.41, "asymmetry": 0.18, "isotope": "2H", "quadrupole_coupling_size_MHz": 0.236, "highest_NQR_line_MHz": 0.187}, "H3": {"Vzz_1e21_V_per_m2": 3.46, "asymmetry": 0.18, "isotope": "2H", "quadrupole_coupling_size_MHz": 0.239, "highest_NQR_line_MHz": 0.19}, "H4": {"Vzz_1e21_V_per_m2": 2.61, "asymmetry": 0.12, "isotope": "2H", "quadrupole_coupling_size_MHz": 0.18, "highest_NQR_line_MHz": 0.141}, "H5": {"Vzz_1e21_V_per_m2": 3.36, "asymmetry": 0.15, "isotope": "2H", "quadrupole_coupling_size_MHz": 0.232, "highest_NQR_line_MHz": 0.183}, "H6": {"Vzz_1e21_V_per_m2": 3.29, "asymmetry": 0.2, "isotope": "2H", "quadrupole_coupling_size_MHz": 0.228, "highest_NQR_line_MHz": 0.182}, "H7": {"Vzz_1e21_V_per_m2": 2.74, "asymmetry": 0.09, "isotope": "2H", "quadrupole_coupling_size_MHz": 0.189, "highest_NQR_line_MHz": 0.146}, "H8": {"Vzz_1e21_V_per_m2": 3.38, "asymmetry": 0.18, "isotope": "2H", "quadrupole_coupling_size_MHz": 0.234, "highest_NQR_line_MHz": 0.186}, "H9": {"Vzz_1e21_V_per_m2": 2.71, "asymmetry": 0.1, "isotope": "2H", "quadrupole_coupling_size_MHz": 0.187, "highest_NQR_line_MHz": 0.145}, "H10": {"Vzz_1e21_V_per_m2": 3.35, "asymmetry": 0.17, "isotope": "2H", "quadrupole_coupling_size_MHz": 0.232, "highest_NQR_line_MHz": 0.184}, "H11": {"Vzz_1e21_V_per_m2": 3.48, "asymmetry": 0.17, "isotope": "2H", "quadrupole_coupling_size_MHz": 0.241, "highest_NQR_line_MHz": 0.191}, "O1": {"Vzz_1e21_V_per_m2": 21.6, "asymmetry": 0.9, "isotope": "17O", "quadrupole_coupling_size_MHz": 13.4, "highest_NQR_line_MHz": 3.6}, "O2": {"Vzz_1e21_V_per_m2": 21.2, "asymmetry": 0.94, "isotope": "17O", "quadrupole_coupling_size_MHz": 13.1, "highest_NQR_line_MHz": 3.51}, "O3": {"Vzz_1e21_V_per_m2": 25.2, "asymmetry": 0.98, "isotope": "17O", "quadrupole_coupling_size_MHz": 15.6, "highest_NQR_line_MHz": 4.14}, "N1": {"Vzz_1e21_V_per_m2": -12.0, "asymmetry": 0.8, "Vzz_axis": "at 65° to the line to its nearest atom, an H", "isotope": "14N", "quadrupole_coupling_size_MHz": 5.94, "highest_NQR_line_MHz": 5.64}, "N2": {"Vzz_1e21_V_per_m2": -11.7, "asymmetry": 0.41, "Vzz_axis": "at 80° to the line to its nearest atom, an H", "isotope": "14N", "quadrupole_coupling_size_MHz": 5.77, "highest_NQR_line_MHz": 4.93}, "N3": {"Vzz_1e21_V_per_m2": -11.0, "asymmetry": 0.52, "Vzz_axis": "at 88° to the line to its nearest atom, an H", "isotope": "14N", "quadrupole_coupling_size_MHz": 5.41, "highest_NQR_line_MHz": 4.77}, "N4": {"Vzz_1e21_V_per_m2": -7.98, "asymmetry": 0.4, "Vzz_axis": "at 89° to the line to its nearest atom, an H", "isotope": "14N", "quadrupole_coupling_size_MHz": 3.94, "highest_NQR_line_MHz": 3.35}, "N5": {"Vzz_1e21_V_per_m2": 0.97, "asymmetry": 0.9, "Vzz_axis": "towards a neighbouring O", "isotope": "14N", "quadrupole_coupling_size_MHz": 0.48, "highest_NQR_line_MHz": 0.468}, "N6": {"Vzz_1e21_V_per_m2": 9.94, "asymmetry": 0.23, "Vzz_axis": "at 22° to its shortest bond (to N)", "isotope": "14N", "quadrupole_coupling_size_MHz": 4.92, "highest_NQR_line_MHz": 3.97}, "N7": {"Vzz_1e21_V_per_m2": -11.8, "asymmetry": 0.82, "Vzz_axis": "at 63° to the line to its nearest atom, an H", "isotope": "14N", "quadrupole_coupling_size_MHz": 5.85, "highest_NQR_line_MHz": 5.59}, "N8": {"Vzz_1e21_V_per_m2": -7.44, "asymmetry": 0.89, "Vzz_axis": "at 43° to its shortest bond (to C)", "isotope": "14N", "quadrupole_coupling_size_MHz": 3.68, "highest_NQR_line_MHz": 3.57}, "N9": {"Vzz_1e21_V_per_m2": -10.2, "asymmetry": 0.6, "Vzz_axis": "at 89° to its shortest bond (to N)", "isotope": "14N", "quadrupole_coupling_size_MHz": 5.05, "highest_NQR_line_MHz": 4.54}, "N10": {"Vzz_1e21_V_per_m2": -8.43, "asymmetry": 0.78, "Vzz_axis": "at 44° to its shortest bond (to N)", "isotope": "14N", "quadrupole_coupling_size_MHz": 4.17, "highest_NQR_line_MHz": 3.94}, "N11": {"Vzz_1e21_V_per_m2": -8.46, "asymmetry": 0.57, "Vzz_axis": "at 54° to its shortest bond (to N)", "isotope": "14N", "quadrupole_coupling_size_MHz": 4.18, "highest_NQR_line_MHz": 3.73}}}, "structure": {"cell": {"a": 6.318, "b": 8.886, "c": 9.81, "alpha": 106.39, "beta": 99.76, "gamma": 102.27}, "sites": [["C", "2i", 0.0197, 0.1773, 0.1289], ["C", "2i", 0.2484, 0.4785, 0.6012], ["C", "2i", 0.3578, 0.1591, 0.665], ["H", "2i", 0.0469, 0.0683, 0.2854], ["H", "2i", -0.0166, 0.7414, 0.1381], ["H", "2i", 0.1313, 0.4421, 0.9865], ["H", "2i", 0.0955, 0.3784, 0.5614], ["H", "2i", 0.2743, 0.7865, 0.9537], ["H", "2i", 0.2851, 0.9125, 0.8422], ["H", "2i", 0.2675, 0.5431, 0.5231], ["H", "2i", 0.304, 0.2668, 0.0756], ["H", "2i", 0.256, 0.5637, 0.7077], ["H", "2i", 0.3996, 0.0353, 0.2248], ["H", "2i", 0.4204, 0.2069, 0.3484], ["O", "2i", 0.1443, 0.8322, 0.353], ["O", "2i", 0.2116, 0.8405, 0.5802], ["O", "2i", 0.4417, 0.4133, 0.6122], ["N", "2i", 0.033, 0.3281, 0.9672], ["N", "2i", 0.1225, 0.104, 0.2118], ["N", "2i", 0.1399, 0.2627, 0.0635], ["N", "2i", 0.1979, 0.8404, 0.8892], ["N", "2i", 0.2092, 0.911, 0.4868], ["N", "2i", 0.273, 0.0722, 0.5215], ["N", "2i", 0.3564, 0.1418, 0.2401], ["N", "2i", 0.3949, 0.1266, 0.7908], ["N", "2i", 0.4344, 0.324, 0.703], ["N", "2i", 0.4809, 0.6079, 0.1525], ["N", "2i", 0.4941, 0.2723, 0.8983]], "relaxed_in": "r²SCAN+rVV10", "starting_structure": "a measured one from the Crystallography Open Database"}, "ground_state": {"method": "r²SCAN+rVV10", "program": "dft", "energy_above_hull_meV_per_atom": 435, "magnetic_order": "none"}, "notes_on_the_results": {"notes": ["By Löwdin's projections, N1's p orbital along the axis of Vzz holds 1.79 electrons, and the two across it 1.17 each on average; N2's p orbital along the axis of Vzz holds 1.68 electrons, and the two across it 1.16 each on average; N7's p orbital along the axis of Vzz holds 1.77 electrons, and the two across it 1.17 each on average. These counts move charge from anions to cations, so they compare only between sites with like neighbours, and to about 0.03 electron. In our tests such counts followed large changes of a gradient, but not always those of about 10%.", "Where the asymmetry is near 1, Vzz's sign and axis say little.", "The remaining notes are on the crystal's structure and ground state.", "Its volume ends 7% smaller than in the measured structure from which it began. The calculation leaves out thermal and zero-point expansion."]}, "run_times": {"this_property": ["r²SCAN+rVV10 single point with electric field gradients (56 atoms, 96 k-points): 17 s on 16 vCPUs (AMD EPYC).", "r²SCAN+rVV10 single point (56 atoms, 96 k-points): 65 s on 16 vCPUs (Intel Xeon).", "Together these used 22 vCPU-minutes."]}}